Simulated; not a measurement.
{"formula": "VNi3", "space_group": "I4/mmm", "property": "plasma frequency and Fermi velocity", "method": {"name": "r²SCAN", "program": "The DFT code and BoltzTraP2 26.3.1", "known_error": "In our tests on 28 metals, its plasma frequencies missed the measured ones by 13% in the median and were mostly too high, most of all in the magnets Fe and FeSn, at 1.7 and 2.6 times the measured."}, "notes": ["BoltzTraP2 interpolated the bands from 399 irreducible k-points. The sums over the Fermi surface are at 300 K, without spin–orbit coupling. The plasma frequency is Drude's, unscreened. All electrons are taken to have one mean free path λ, which isn't calculated. Correlations that make electrons heavier are left out."], "structure": {"cell": {"a": 3.49, "c": 7.131}, "sites": [["V", "2a", 0, 0, 0], ["Ni", "2b", 0, 0, 0.5], ["Ni", "4d", 0, 0.5, 0.25]], "relaxed_in": "r²SCAN", "starting_structure": "a measured one from the Crystallography Open Database"}, "values": {"plasma_frequency_eV": 3.89, "rms_fermi_velocity_1e5_m_per_s": 3.42, "resistivity_times_mean_free_path_1e-16_ohm_m2": 12.0, "lowest_plasma_frequency_eV": 3.88, "highest_plasma_frequency_eV": 3.91, "resistivity_times_mean_free_path_along_best_axis_1e-16_ohm_m2": 11.4, "resistivity_times_mean_free_path_along_worst_axis_1e-16_ohm_m2": 12.4}, "ground_state": {"method": "r²SCAN", "program": "dft", "energy_above_hull_meV_per_atom": 0, "magnetic_order": "none"}, "notes_on_the_results": {"notes": ["The plasma frequency is 3.88 eV in the ab plane and 3.91 along c, with a root mean square of 3.89.", "The resistivity times λ is 12.4 × 10⁻¹⁶ Ω m² in the ab plane and 11.4 along c, with a harmonic mean of 12.0."]}, "run_times": {"this_property": ["r²SCAN single point with band energies, 3 runs (4 atoms, 972 k-points): from 8 s (bands at 153 k-points) to 13 s (bands at 399 k-points) on 4 vCPUs (AMD EPYC), summing to 32 s.", "BoltzTraP2, band interpolation and Boltzmann transport, 2 runs (4 atoms, 4 bands): 6 s (153 irreducible k-points) and 6 s (399 irreducible k-points) on 4 vCPUs (AMD EPYC).", "Together these used 2.9 vCPU-minutes."]}}